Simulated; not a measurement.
{"material": "amorphous Hf₀.₆Al₀.₄O₁.₈ on Ge", "family": "amorphous insulators on silicon, germanium and other cubic channels", "design": {"channel": "Ge", "host": "Hf", "guest": "Al", "share": 0.4, "nitrogen": 0}, "what": "one cell of amorphous Hf₀.₆Al₀.₄O₁.₈", "formula": "Al16Hf24O72", "method": "Quenched from the melt with the learned potential PET-MAD, which also gave the vibrations, and relaxed with its cell in r²SCAN (our DFT code). The gap with vibrations is from one snapshot, so its difference from the gap at rest is noisy. A gap is at Γ. It passes over one filled level for every 20 anions, and up to as many empty ones that are spread over fewer than ten atoms. The optical permittivity is from r²SCAN in VASP.", "check_against_measurements": {"summary": "This method failed its check, against internal photoemission from one group on 12 channels and photoemission from seven groups on silicon. Between channels, a change in the insulator's conduction edge over the channel's valence edge was 0.68 eV off (root mean square), where 0.5 was allowed and predicting no change gives 0.70. A change of insulator was 0.69 eV off for electrons, against 0.64, and 0.87 for holes, against 0.92. Without silica, both were about twice as far off as predicting no change. Against internal photoemission, the conduction edges of insulators other than silica lay 0.5 eV too low on silicon, on average, and 0.5 eV too high on germanium. Barriers for holes were 0.7 eV too high on average, and Al₂O₃'s and HfO₂'s on silicon 0.9 to 2.3 eV too high. Nine of the alloy channels weren't compared, SiGe among them. The channel's gap, which the barrier for electrons subtracts, is unchecked, as are the density, the permittivity and the bonds.", "properties": {}}, "caveats": ["By our own rule, a cell is partly crystallised if its cations' strongest Bragg peak is over half a perfect crystal's. Glassy ones have 0.15 to 0.4 of it, and some lie between.", "The hybrid's gaps of these glasses can miss those of real films by about 2 eV either way. Silica's is 9.9 eV against a measured 8.9 (Afanas'ev and Stesmans, 2000)."], "quench_ps": 14.1, "partly_crystallised": false, "density_g_cm3": 6.548, "optical_permittivity_zz": 3.364, "gap_ev": {"r2scan": 4.784, "hse06": 5.866, "dielectric_dependent_pbe0": 7.07, "dielectric_dependent_pbe0_with_vibrations": 6.789}, "cations": {"Al": {"anions_around": 4.188, "median_bond_angstrom": 1.779}, "Hf": {"anions_around": 5.958, "median_bond_angstrom": 2.079}}, "largest_force_left_ev_angstrom": 0.03, "structure_from_learned_potential": {"lattice_angstrom": [[11.371, 0.0, 0.0], [0.0, 11.371, 0.0], [0.0, 0.0, 11.371]], "sites_fractional": [["Al", 0.0008, 0.3301, 0.0463], ["O", 0.2239, 0.4164, 0.7573], ["Hf", 0.9426, 0.5473, 0.4736], ["O", 0.6888, 0.236, 0.2803], ["Hf", 0.6931, 0.6754, 0.3048], ["Al", 0.4988, 0.0308, 0.3342], ["Al", 0.6212, 0.22, 0.7352], ["O", 0.7407, 0.3526, 0.4592], ["O", 0.7617, 0.0357, 0.6002], ["O", 0.4845, 0.9137, 0.5684], ["O", 0.1989, 0.9881, 0.5414], ["Hf", 0.381, 0.3984, 0.6844], ["Hf", 0.0103, 0.9212, 0.8987], ["O", 0.6789, 0.3182, 0.01], ["O", 0.7432, 0.7994, 0.1826], ["O", 0.0405, 0.6645, 0.5636], ["O", 0.3693, 0.703, 0.9755], ["Hf", 0.0622, 0.3428, 0.7874], ["O", 0.0329, 0.7925, 0.365], ["Al", 0.4403, 0.512, 0.438], ["O", 0.2568, 0.3525, 0.2547], ["O", 0.7965, 0.5775, 0.5565], ["Al", 0.2168, 0.501, 0.2565], ["Hf", 0.399, 0.7306, 0.2991], ["O", 0.8495, 0.8719, 0.9713], ["O", 0.5207, 0.3285, 0.7899], ["O", 0.2719, 0.7778, 0.197], ["O", 0.4016, 0.5253, 0.8171], ["O", 0.055, 0.2043, 0.658], ["O", 0.7603, 0.8005, 0.6952], ["Hf", 0.5797, 0.8448, 0.1112], ["Hf", 0.4596, 0.0783, 0.6274], ["O", 0.5853, 0.2106, 0.5798], ["O", 0.6222, 0.7768, 0.952], ["O", 0.8026, 0.6036, 0.9773], ["Hf", 0.1399, 0.8159, 0.5175], ["Al", 0.219, 0.2467, 0.9966], ["O", 0.8685, 0.6257, 0.3217], ["Hf", 0.7848, 0.7394, 0.8722], ["O", 0.6899, 0.4999, 0.2386], ["O", 0.1854, 0.8637, 0.9391], ["O", 0.1786, 0.0259, 0.2751], ["Hf", 0.6542, 0.1767, 0.1191], ["Al", 0.9054, 0.8793, 0.4004], ["O", 0.5409, 0.6923, 0.1838], ["O", 0.4245, 0.5608, 0.591], ["Al", 0.8364, 0.1745, 0.8936], ["Hf", 0.2042, 0.0956, 0.7143], ["Hf", 0.1865, 0.7221, 0.0599], ["Hf", 0.0785, 0.6494, 0.7434], ["O", 0.5041, 0.3836, 0.3615], ["Al", 0.1331, 0.0754, 0.1409], ["O", 0.7643, 0.2298, 0.7727], ["O", 0.2686, 0.1082, 0.0586], ["Hf", 0.2731, 0.4981, 0.9393], ["Hf", 0.93, 0.0511, 0.6446], ["Al", 0.0054, 0.6762, 0.262], ["O", 0.9708, 0.9154, 0.5385], ["Hf", 0.666, 0.8901, 0.5558], ["O", 0.0841, 0.5546, 0.3153], ["O", 0.2218, 0.7471, 0.6672], ["O", 0.1265, 0.3876, 0.9628], ["O", 0.5416, 0.6287, 0.392], ["O", 0.0784, 0.9716, 0.7389], ["O", 0.5597, 0.0797, 0.7611], ["O", 0.9437, 0.2839, 0.9088], ["O", 0.3331, 0.5657, 0.336], ["O", 0.9128, 0.1627, 0.4937], ["O", 0.7602, 0.8133, 0.4263], ["O", 0.4447, 0.9434, 0.0215], ["O", 0.1595, 0.6259, 0.8968], ["O", 0.6648, 0.6121, 0.7863], ["O", 0.6638, 0.0006, 0.1375], ["O", 0.9017, 0.0496, 0.8263], ["Hf", 0.7437, 0.4731, 0.0695], ["O", 0.5516, 0.4909, 0.9956], ["O", 0.8114, 0.1252, 0.0421], ["Hf", 0.843, 0.96, 0.1288], ["Hf", 0.3491, 0.2809, 0.3741], ["O", 0.5138, 0.1842, 0.0024], ["O", 0.3817, 0.099, 0.4204], ["O", 0.4792, 0.1284, 0.2139], ["O", 0.8944, 0.4067, 0.117], ["O", 0.1733, 0.1918, 0.8557], ["O", 0.0218, 0.9927, 0.0665], ["O", 0.3501, 0.3384, 0.9795], ["O", 0.1772, 0.2098, 0.4392], ["O", 0.4867, 0.8896, 0.2772], ["O", 0.8859, 0.9837, 0.2919], ["O", 0.3088, 0.7787, 0.455], ["Al", 0.7053, 0.657, 0.645], ["Hf", 0.41, 0.7403, 0.6071], ["O", 0.9676, 0.7602, 0.8191], ["O", 0.0266, 0.7248, 0.1204], ["O", 0.0122, 0.3968, 0.5052], ["O", 0.6251, 0.0358, 0.422], ["Al", 0.5151, 0.3379, 0.9508], ["O", 0.3368, 0.2077, 0.6577], ["Al", 0.2237, 0.0647, 0.4113], ["Al", 0.4177, 0.0882, 0.0753], ["Hf", 0.3563, 0.8675, 0.8874], ["Al", 0.0419, 0.2517, 0.5019], ["O", 0.3422, 0.3882, 0.5066], ["O", 0.3379, 0.9914, 0.7588], ["O", 0.4492, 0.7687, 0.7757], ["O", 0.5875, 0.7277, 0.5794], ["Al", 0.6574, 0.3812, 0.3355], ["O", 0.2321, 0.5502, 0.1077], ["O", 0.0937, 0.2231, 0.1045], ["Hf", 0.7308, 0.1792, 0.4685], ["Hf", 0.5225, 0.6316, 0.8931], ["O", 0.9971, 0.4967, 0.747]]}, "structure_after_r2scan": {"lattice_angstrom": [[11.203, 0.0, 0.057], [0.0, 11.747, 0.315], [0.057, 0.315, 11.315]], "sites_fractional": [["Al", 0.9944, 0.3164, 0.0275], ["O", 0.2182, 0.4324, 0.751], ["Hf", 0.9425, 0.5389, 0.5014], ["O", 0.6791, 0.2412, 0.2783], ["Hf", 0.7, 0.6725, 0.3041], ["Al", 0.4951, 0.0296, 0.3269], ["Al", 0.6091, 0.2239, 0.7334], ["O", 0.756, 0.3468, 0.4517], ["O", 0.7558, 0.0316, 0.5978], ["O", 0.4875, 0.9133, 0.5721], ["O", 0.1951, 0.9854, 0.5306], ["Hf", 0.3845, 0.4326, 0.6977], ["Hf", 0.0114, 0.9156, 0.8939], ["O", 0.6726, 0.3239, 0.0147], ["O", 0.7482, 0.8022, 0.1825], ["O", 0.0387, 0.6619, 0.5688], ["O", 0.373, 0.7182, 0.9892], ["Hf", 0.0582, 0.3485, 0.7569], ["O", 0.0379, 0.7881, 0.3661], ["Al", 0.4466, 0.5162, 0.4448], ["O", 0.2704, 0.3587, 0.2865], ["O", 0.7939, 0.5722, 0.5775], ["Al", 0.2242, 0.4997, 0.2724], ["Hf", 0.4001, 0.734, 0.3022], ["O", 0.8495, 0.8699, 0.9707], ["O", 0.5169, 0.3381, 0.7862], ["O", 0.2682, 0.7716, 0.2018], ["O", 0.3924, 0.5411, 0.8316], ["O", 0.046, 0.188, 0.6547], ["O", 0.7615, 0.7993, 0.6928], ["Hf", 0.5832, 0.8512, 0.1117], ["Hf", 0.4631, 0.0737, 0.6205], ["O", 0.5837, 0.2107, 0.5744], ["O", 0.6205, 0.7825, 0.9543], ["O", 0.7975, 0.6083, 0.9835], ["Hf", 0.1406, 0.8185, 0.5178], ["Al", 0.2185, 0.2421, 0.9783], ["O", 0.873, 0.6183, 0.3442], ["Hf", 0.7819, 0.7435, 0.8755], ["O", 0.6959, 0.5015, 0.2381], ["O", 0.1849, 0.8584, 0.9409], ["O", 0.1768, 0.0288, 0.2677], ["Hf", 0.6552, 0.1762, 0.1166], ["Al", 0.9098, 0.8744, 0.3944], ["O", 0.5423, 0.6993, 0.1862], ["O", 0.4319, 0.5745, 0.5958], ["Al", 0.8395, 0.1677, 0.8799], ["Hf", 0.2029, 0.0959, 0.7038], ["Hf", 0.1883, 0.7162, 0.0637], ["Hf", 0.077, 0.6485, 0.751], ["O", 0.5084, 0.3878, 0.3829], ["Al", 0.1347, 0.0715, 0.1286], ["O", 0.7541, 0.2287, 0.7695], ["O", 0.2703, 0.1043, 0.0398], ["Hf", 0.2609, 0.4896, 0.9524], ["Hf", 0.9287, 0.0417, 0.637], ["Al", 0.0121, 0.6673, 0.2792], ["O", 0.9673, 0.9106, 0.5334], ["Hf", 0.6702, 0.8882, 0.547], ["O", 0.0892, 0.5461, 0.3365], ["O", 0.2189, 0.7477, 0.6691], ["O", 0.1226, 0.3813, 0.9522], ["O", 0.5541, 0.625, 0.3961], ["O", 0.08, 0.9677, 0.7337], ["O", 0.5444, 0.0902, 0.7649], ["O", 0.9486, 0.275, 0.8861], ["O", 0.3386, 0.5724, 0.3434], ["O", 0.9096, 0.16, 0.4855], ["O", 0.7633, 0.811, 0.421], ["O", 0.4497, 0.9478, 0.0157], ["O", 0.1615, 0.6255, 0.905], ["O", 0.6566, 0.6221, 0.7959], ["O", 0.6689, 0.0015, 0.1294], ["O", 0.8979, 0.0437, 0.8183], ["Hf", 0.7418, 0.4713, 0.0693], ["O", 0.5458, 0.4901, 0.9997], ["O", 0.8158, 0.1295, 0.0347], ["Hf", 0.8466, 0.9607, 0.1222], ["Hf", 0.348, 0.2838, 0.4178], ["O", 0.5204, 0.1864, 0.9897], ["O", 0.3804, 0.1017, 0.408], ["O", 0.4868, 0.1162, 0.1965], ["O", 0.8922, 0.3934, 0.1007], ["O", 0.1854, 0.2041, 0.8321], ["O", 0.0253, 0.9906, 0.0553], ["O", 0.3496, 0.3355, 0.9771], ["O", 0.1667, 0.2085, 0.4372], ["O", 0.4878, 0.8902, 0.2787], ["O", 0.892, 0.9795, 0.2841], ["O", 0.3126, 0.7824, 0.457], ["Al", 0.7024, 0.661, 0.652], ["Hf", 0.4112, 0.7484, 0.6121], ["O", 0.9682, 0.7593, 0.8217], ["O", 0.0286, 0.7114, 0.1324], ["O", 0.0179, 0.3859, 0.5572], ["O", 0.6213, 0.0372, 0.4182], ["Al", 0.5165, 0.3409, 0.9514], ["O", 0.3297, 0.1898, 0.6135], ["Al", 0.219, 0.0706, 0.4013], ["Al", 0.4224, 0.0878, 0.0596], ["Hf", 0.3583, 0.8721, 0.8892], ["Al", 0.0338, 0.2492, 0.5052], ["O", 0.3411, 0.4062, 0.5276], ["O", 0.335, 0.9902, 0.7524], ["O", 0.446, 0.7717, 0.7807], ["O", 0.5888, 0.7321, 0.576], ["Al", 0.6591, 0.3821, 0.3364], ["O", 0.234, 0.5444, 0.1172], ["O", 0.093, 0.2141, 0.0887], ["Hf", 0.7271, 0.1782, 0.4638], ["Hf", 0.5171, 0.6397, 0.9101], ["O", 0.989, 0.5033, 0.7546]]}, "run_times": ["r²SCAN and HSE06 on the channel's crystal in our DFT code (8 atoms): 44 s on 16 vCPUs (Intel Xeon).", "melt, quench and vibrations of the glass with PET-MAD, 6 runs (112 atoms): 1,629 to 2,533 s each on 4 vCPUs (AMD EPYC).", "r²SCAN relaxation of the glass in our DFT code, 6 runs (112 atoms): 223 to 724 s each on 16 vCPUs (AMD EPYC, Intel Xeon).", "levels of the glass in our DFT code, once with HSE06 and twice with dielectric-dependent PBE0, 6 runs (112 atoms): 414 to 774 s each on 16 vCPUs (AMD EPYC, Intel Xeon).", "melt and quench of the insulator on the channel with PET-MAD, 10 runs (230 atoms): 593 to 1,357 s each on 16 vCPUs (AMD EPYC, Intel Xeon).", "r²SCAN relaxation of the stack in our DFT code, 10 runs (230 atoms): 301 to 715 s each on 16 vCPUs (AMD EPYC, Intel Xeon)."]}